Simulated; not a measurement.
{"formula": "SrCaPbCl6", "space_group": "P4_2nm", "property": "refractive index and optical absorption", "method": {"name": "r²SCAN with spin–orbit coupling, by independent particles, with the shift that would give HSE06's gap without the coupling, and without excitons, local fields or phonons", "program": "dft", "known_error": "In our tests it missed 15 measured gaps of compounds of Tl, Pb or Bi by 0.4 eV on average, mostly too low, and eight refractive indices were 4% too high."}, "notes": ["Each transition is smeared by 0.1 eV, which limits how well an onset is placed.", "In our tests on five halides of Tl or Pb, HSE06's gap with the coupling was 0.4 to 1.0 eV narrower than the measured one.", "The remaining notes are on the crystal's structure and ground state.", "Without spin–orbit coupling, the gap in r²SCAN+rVV10 of a halide of Tl or Pb is typically about 10% too narrow.", "With spin–orbit coupling a gap in r²SCAN+rVV10 is usually too narrow, so it needn't be nearer the real one than the gap without."], "structure": {"cell": {"a": 6.573, "c": 13.019}, "sites": [["Sr", "2a", 0, 0, 0], ["Ca", "2a", 0, 0, 0.3337], ["Pb", "2a", 0, 0, 0.6672], ["Cl", "4c", 0.1917, 0.1917, 0.1744], ["Cl", "4c", 0.1922, 0.1922, 0.4924], ["Cl", "4c", 0.2054, 0.2054, 0.8339]], "relaxed_in": "r²SCAN+rVV10", "starting_structure": "a calculated one from the Alexandria database"}, "values": {"refractive_index_at_long_wavelengths": 1.77, "electronic_permittivity": 3.13, "refractive_index_at_589_nm": 1.81, "refractive_index_at_589_nm_by_polarisation": {"across c": 1.8, "along c": 1.84}, "birefringence_at_long_wavelengths": 0.044, "birefringence_at_589_nm": 0.046, "abbe_number": 25, "onset_of_direct_absorption_at_1_per_μm_eV": 4.6, "onset_above_band_gap_eV": 0.0, "onset_of_direct_absorption_at_10_per_μm_eV": 4.6, "direct_absorption_at_589_nm_per_μm": 0, "efficiency_of_an_ideal_solar_cell_0.5_μm_thick_by_direct_absorption_percent": 0.0}, "ground_state": {"method": "r²SCAN+rVV10", "program": "dft", "energy_above_hull_meV_per_atom": 61, "magnetic_order": "none"}, "notes_on_the_results": {"notes": ["Every transition is moved up by 0.57 eV, which without the coupling would make the least direct gap 5.56 eV, as in HSE06. The coupling narrows r²SCAN's least direct gap by 0.96 eV, to 4.04 eV, which the shift makes 4.60 eV. It narrows r²SCAN's band gap by 0.96 eV, and the same change turns the 5.56 eV in HSE06 into 4.60 eV.", "All polarisations reach 1 per μm together, at 4.60 eV.", "Up to 12 eV, the mean ε₂, smoothed by 0.1 eV, has peaks of 2.2 at 4.8 eV, 4.0 at 6.3 eV, 4.0 at 8.0 eV and 3.1 at 11.2 eV.", "Without the coupling, by the same functional and shift, absorption would reach 1 per μm at 5.56 eV, which is at its band gap of 5.56 eV; the spread between polarisations would be 0.13 eV; the index at 589 nm would be 1.79; the Abbe number would be 29.9; a film's efficiency would be 0.0%."]}, "run_times": {"this_property": ["r²SCAN single point, 2 runs (18 atoms): 18 s (16 k-points) and 31 s (64 k-points) on 4 vCPUs (Intel Xeon).", "r²SCAN single point with band energies (18 atoms, 16 k-points, bands at 30 k-points): 26 s on 16 vCPUs (Intel Xeon).", "r²SCAN single point with band energies, 2 runs (18 atoms, 16 k-points): 23 s (bands at 7 k-points) and 30 s (bands at 12 k-points) on 4 vCPUs (Intel Xeon).", "HSE06 single point with band energies (18 atoms, 8 k-points, bands at 6 k-points): 36 s on 16 vCPUs (Intel Xeon).", "r²SCAN+SOC single point with band energies (18 atoms, 16 k-points, with a search for the band edges over many further k-points): 28 s on 16 vCPUs (Intel Xeon).", "r²SCAN+SOC single point with independent-particle optics (18 atoms, 32 k-points, 2,048-point k-mesh for the optics, 388 bands): 47 min on 16 vCPUs (Intel Xeon).", "r²SCAN single point with independent-particle optics (18 atoms, 32 k-points, 2,048-point k-mesh for the optics, 194 bands): 3.7 min on 16 vCPUs (Intel Xeon).", "r²SCAN single point with independent-particle optics (18 atoms, 36 k-points, 18-point k-mesh for the optics, 194 bands, k·p interpolation between the k-points): 2.5 min on 4 vCPUs (Intel Xeon).", "Together these used 14 vCPU-hours."]}}